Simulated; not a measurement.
{"what": "Modifying a surface, as before an etch: O replaced by 2 F, on fluorinated monoclinic ZrO₂(001), with 7.5 bridging F per nm²", "coverage": "3 exchanges in the cell, which is 2.8 per nm², or 3/4 for each (1×1) cell of the unreconstructed face", "series": "The coverage changes, through 1, 2, 3, 4 and 6 in the cell.", "method": "Plane-wave PAW DFT in our DFT code, with a smooth cutoff centred on 570 eV, a Γ-centred 2×2 mesh, a dipole correction, and Gaussian smearing of 0.02 eV, extrapolated to zero. Slabs and gases were relaxed in r²SCAN+rVV10. RPBE, rev-vdW-DF2 and HSE06 are single points on the r²SCAN+rVV10 structures and lattice, and of those only rev-vdW-DF2 has dispersion. The cell keeps the untreated lattice, so a modified layer can be strained. Energies have no zero-point, thermal or spin–orbit terms, and none is a barrier. Each slab's energy had a search for lower electronic states, spin-polarised ones included (a lighter one in HSE06). Each gas is the lowest of a few shapes, in each functional's own lowest spin, which needn't be the measured ground state.", "starting_surface": "Zr₃₂F₁₆O₅₆, over 107.3 Å². The slab was cut from the bulk crystal, with 4 trilayers, of which the lowest is held. Water was split on it, at places that were sought with the learned potential PET-MAD and ranked in r²SCAN+rVV10, and each OH was then replaced by F. Its back has the same ending, which is held too.", "search": "Basin hopping with short anneals, on the learned potentials PET-MAD-XS and PET-MAD-S (1.6), which have no spin, tried 6,687 structures, with the added atoms on the surface, in its bonds and beneath it. From the lowest, 200 more were tried on another learned potential. The surface's own atoms could move, but none was added or lost beyond the exchange, which fixes only the net composition. A structure didn't count if a molecule had come off, if two like added atoms had bonded, if one lay among the held atoms, or if it stood over 6 Å above the starting top. DFT calculated 19 of them and relaxed 14, with PET-MAD-S choosing the optimiser's steps. The lowest in this cell needn't be the real surface's form, nor one that it can reach.", "known_errors": "This surface's values haven't been checked against measurements. On elemental metals, r²SCAN+rVV10 overbound 14 measured adatoms by a mean 12% of their bonds (0.41 eV), and RPBE erred by 5%. Against nine measured enthalpies of reactions among main-group gases, the bare electronic energies were off by a mean 2% (0.16 eV) in r²SCAN+rVV10, 8% in RPBE, 5% in rev-vdW-DF2 and 2% in HSE06. Against four of tungsten's fluorides, which also lack spin–orbit coupling, r²SCAN+rVV10 overbound by a mean 7% (0.9 eV). Removal energies haven't been checked against measurements, and aren't etch rates. They can jump by several eV between coverages, with how well the hole heals. Of about 1,600 whose remaining atoms another calculation also reached, a fifth were over 10% lower with the rest in its lowest known form. RPBE's removal energies can be far below the others'. In one test each on Si, TiN and HfO₂, relaxing the slabs in RPBE at its own volume raised them by 1, 5 and 19% (up to 0.65 eV), which closed under a fifth of that difference. A second search, twice as hard and from another seed, ended over 0.05 eV a cell above or below the first in 3 of 78 plain overlayers, and in 33 of 76 rebuilt layers. Those 33 differed by a median 3% of the mean reaction energy (0.04 eV), and four by over 10%. On the same structures and one k-point, VASP differed from our DFT code by a mean 0.7% in both 173 reaction energies (0.01 eV) and 100 removal energies (0.03 eV). Lower structures can still have been missed. A rebuilt layer's shift of levels depends on the structure that its search ended in, which all the methods share. In 76 such layers a second search moved it by a mean 22% (0.24 eV) in r²SCAN+rVV10, and by up to 2 eV, with a change of sign. It moved 78 plain overlayers' shifts by a mean 4%, and seven of those by 0.05 to 0.5 eV.", "lowest_structure_in_r²SCAN+rVV10": "Back bonds broken in the cell, besides those of the atoms that were exchanged: 2 (1 of them to the starting surface's bridging OH, NHₓ or F). Added atoms that lie beneath a neighbour: 0. New bonds among the surface's own atoms: 1 Zr–O and 1 Zr–F. A structure with no broken back bond, and no added atom beneath a neighbour, is within 0.01 eV for each added atom, which is too near to rank.", "reaction_energies_eV (negative is downhill)": [{"reaction": "O(surface) + 2 HF(g) → 2 F(surface) + H₂O(g)", "mean_from_the_starting_surface": {"r²SCAN+rVV10": -1.77, "RPBE": -1.2, "rev-vdW-DF2": -1.54, "HSE06": -1.51}, "methods_on_its_sign": "they agree", "mean_from_2_to_3_in_the_cell": {"r²SCAN+rVV10": -1.68, "RPBE": -1.11, "rev-vdW-DF2": -1.44, "HSE06": -1.41}}, {"reaction": "O(surface) + F₂(g) → 2 F(surface) + 1/2 O₂(g)", "mean_from_the_starting_surface": {"r²SCAN+rVV10": -4.91, "RPBE": -4.24, "rev-vdW-DF2": -4.54, "HSE06": -4.71}, "methods_on_its_sign": "they agree"}], "taking_off_an_atom": {"about": "The energy to take one atom of the surface into the gas, alone or with ligands from within 5 Å. PET-MAD-S ranked up to 12 unlike atoms that have enough within that reach, mostly with only their own and the nearest others, and DFT relaxed what the easiest of those left behind. That had no further search, so each value is an upper bound on its reaction's energy in this cell. A lone atom was taken from a modified site. Bonds and moves are net changes, since a like atom can drop into the hole. Only these products were tried.", "from_this_surface": [{"leaves_as": "ZrF₄(g)", "its_unpaired_electrons_in_r²SCAN+rVV10": 0, "energy_eV": {"r²SCAN+rVV10": 4.69, "RPBE": 1.81, "rev-vdW-DF2": 3.83, "HSE06": 3.38}, "methods_on_the_sign": "they agree", "bonds_cut": {"Zr–O": 3, "Zr–F": 3}, "its_ligands": "It had 4 of its 4 ligands already.", "atoms_tried": 8, "largest_move_of_the_rest_Å": 0.64}]}, "the_modified_layer": {"about": "All in r²SCAN+rVV10, as means over each group. For the surface's own atoms, two numbers are the values before and after the modification. Bonds are judged by distance. A back bond joins two of the starting surface's atoms, other than H and terminal groups, and counts as broken once it's 25% longer or another atom has gone into it. ICOHP (more negative for a stronger covalent bond, and not a bond energy) and the bond order ICOBI come from our DFT code's own, still provisional projection, and compare only between bonds of the same elements. Bader's charges are left out where their basins are in doubt. Löwdin's depend on the projection, and show only trends.", "added_atoms": [{"atoms": "3 F, bonded to 1 Zr", "height_over_those_Å": 1.69, "Bader_charge_e": -0.66, "Löwdin_charge_e": -0.41, "F–Zr": {"length_Å": 1.896, "ICOHP_eV": -6.95, "ICOBI": 0.9}}, {"atoms": "3 F, bonded to 2 Zr", "height_over_those_Å": 1.07, "Bader_charge_e": -0.74, "Löwdin_charge_e": -0.43, "F–Zr": {"length_Å": 2.096, "range_Å": [2.07, 2.15], "ICOHP_eV": -3.91, "ICOBI": 0.42}}], "lowest_and_highest_added_atom_over_the_starting_top_Å": [-0.24, 0.76], "mean_distance_to_the_nearest_like_added_atom_Å": {"F": 2.79}, "the_surface's_atoms": [{"atoms": "5 Zr, bonded to 1 F of the added atoms", "rise_Å": -0.07, "Bader_charge_e": [2.7, 2.76], "change_of_Löwdin_charge_e": 0.06, "back_bonds_an_atom": {"before": 6.6, "kept": 5.4, "broken": 0.4, "lost_in_the_exchange": 0.8, "new": {"O": 0.2, "F": 0.2}}, "kept_back_bonds": {"to": "F, O", "length_Å": [2.161, 2.132], "ICOHP_eV": [-3.78, -4.05], "ICOBI": [0.466, 0.498]}}, {"atoms": "2 Zr, bonded to 2 F of the added atoms", "rise_Å": 0.21, "Bader_charge_e": [2.69, 2.79], "change_of_Löwdin_charge_e": 0.11, "back_bonds_an_atom": {"before": 6.0, "kept": 5.0, "lost_in_the_exchange": 1.0}, "kept_back_bonds": {"to": "F, O", "length_Å": [2.117, 2.178], "ICOHP_eV": [-4.13, -3.65], "ICOBI": [0.508, 0.44]}}], "broken_back_bonds_in_the_cell": 2}, "levels_eV": {"about": "The edges are the highest filled and lowest empty levels on the mesh, from the vacuum over the top face. The whole slab's are often states of its untreated back, so the upper half's take only levels with a third or more of their weight above about the starting slab's middle, and can jump by 1 eV or more as a level crosses that share. They are a thin slab's, which may be surface states, and aren't the bulk's ionisation energy or electron affinity.", "edges": {"r²SCAN+rVV10": {"before": {"whole_slab": [-8.14, -3.7], "upper_half": [-8.15, -3.7]}, "after": {"whole_slab": [-9.08, -4.71], "upper_half": [-9.25, -4.71]}}, "HSE06": {"before": {"whole_slab": [-8.92, -3.36], "upper_half": [-8.93, -3.36]}, "after": {"whole_slab": [-9.92, -4.43], "upper_half": [-10.07, -4.43]}}}, "rise_of_the_vacuum_level_over_the_held_atoms'_potential": {"r²SCAN+rVV10": 0.95, "RPBE": 0.92, "rev-vdW-DF2": 0.89, "HSE06": 1.0}}, "other_structures": {"others_that_r²SCAN+rVV10_relaxed_to_within_0.01_to_0.2_eV_a_cell": 3, "some_with_other_sites_or_bonds (which needn't be the next lowest)": [{"r²SCAN+rVV10_energy_above_this_one_eV_a_cell": 0.02, "added_atoms": "3 F bonded to 1 Zr; 3 F bonded to 2 Zr. Broken bonds of the surface's own: 0."}]}, "structure": {"about": "Relaxed in r²SCAN+rVV10, in Cartesian Å, and without its 64 deepest atoms.", "cell": [[10.255, 0.0, 0.0], [0.0, 10.464, 0.0], [0.0, 0.0, 30.0]], "added": ["F 4.50 6.03 13.24", "F 9.68 0.85 13.22", "F 9.63 6.01 13.21", "F 2.60 1.35 12.28", "F 7.31 1.32 12.26", "F 2.17 6.54 12.23"], "others": ["F 8.02 9.08 12.44", "F 2.70 3.91 12.41", "F 7.85 3.88 12.39", "F 2.74 9.13 12.34", "F 7.28 6.56 12.22", "O 5.49 9.53 11.76", "F 5.43 4.18 11.69", "F 0.34 9.44 11.66", "F 0.31 4.16 11.62", "Zr 8.98 0.27 11.55", "Zr 3.85 5.51 11.53", "Zr 8.95 5.51 11.52", "Zr 3.93 0.09 11.29", "Zr 6.70 8.17 11.02", "Zr 1.71 2.78 10.95", "Zr 6.80 2.82 10.91", "Zr 1.64 8.03 10.90", "O 5.08 1.68 10.67", "O 0.03 1.61 10.65", "O 10.22 6.89 10.65", "O 5.07 6.89 10.64", "O 8.31 9.23 9.97", "O 3.22 3.97 9.97", "O 8.35 3.97 9.96", "O 3.22 9.20 9.90", "O 7.88 1.32 9.78", "O 7.86 6.52 9.75", "O 2.72 6.54 9.75", "O 2.74 1.28 9.71", "O 0.89 3.53 9.13", "O 5.99 3.57 9.13", "O 5.97 8.80 9.12", "O 0.85 8.79 9.11", "Zr 9.45 2.40 8.78", "Zr 9.40 7.63 8.78", "Zr 4.31 2.41 8.76", "Zr 4.33 7.60 8.74"]}, "beyond_DFT": {"method": "The RPA is exact exchange and the random-phase approximation's correlation on PBEsol's orbitals, in our DFT code, as single points without spin on the r²SCAN+rVV10 structures, and rSE adds renormalised single excitations. The slabs have one shifted k-point, or 2×2 where that needed a large correction, and 10 Å or more of vacuum, and the response a cutoff of 200 eV, with our DFT code's own corrections for the mesh and that cutoff. A 2×2 mesh moved three such energies by at most 2%, and six with large corrections by 1 to 22% (about 0.02 eV at most). 400 eV moved three on Si(100) by about 1%. These values haven't been checked against measurements.", "k_mesh": "1×1", "reaction": "O(surface) + 2 HF(g) → 2 F(surface) + H₂O(g)", "mean_from_the_starting_surface_eV": {"RPA": -1.48, "RPA+rSE": -1.84}, "doubts": ["rSE may overbind on a metal with an empty d shell: against 13 measured adsorptions on TiO₂ it did so by a mean 29% (0.23 eV), where the plain RPA erred by 8%."]}, "run_times": ["r²SCAN+rVV10 relaxation of the starting surface in our DFT code, with other functionals' single points (104 atoms): 1,384 s on 16 vCPUs (Intel Xeon).", "r²SCAN+rVV10 relaxations of a gas in our DFT code, with other functionals' single points, 5 runs (2 to 5 atoms): 143 to 1,851 s each on 8 vCPUs (AMD EPYC, Intel Xeon).", "relaxations with the treatment undone, on the learned potential PET-MAD-S (1.6): 255 s on 16 vCPUs (AMD EPYC).", "HSE06 single points in our DFT code, from r²SCAN+rVV10's states (104 atoms): 1,161 s on 32 vCPUs (AMD EPYC 9755).", "basin hopping on the learned potentials PET-MAD-XS and PET-MAD-S (1.6), 2 runs (107 atoms): 1,399 to 2,156 s each on 16 vCPUs (AMD EPYC, Intel Xeon).", "random changes to structures, with no calculation: 9 s on 4 vCPUs (AMD EPYC).", "relaxations with a learned potential, and not DFT (107 atoms): 14 s on one shared H100.", "r²SCAN+rVV10 relaxations of a coverage's candidates in our DFT code, with other functionals' single points (107 atoms): 2,825 s on 16 vCPUs (AMD EPYC).", "r²SCAN+rVV10 relaxations of the surfaces that products leave behind, in our DFT code, with other functionals' single points (102 atoms): 680 s on 16 vCPUs (AMD EPYC).", "HSE06 single points in our DFT code, from r²SCAN+rVV10's states (107 atoms): 66 s on one H100.", "the RPA on PBEsol's orbitals, in our DFT code, 3 runs (3 to 107 atoms): 14 to 52 s each on one H100.", "the RPA on PBEsol's orbitals, in our DFT code (2 atoms): 10 s on one H200."]}